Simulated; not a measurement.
{"formula": "Ca2Ni3PdGe4", "space_group": "P-4m2", "property": "Bader charges", "method": {"name": "r²SCAN, with Bader's analysis of the density", "program": "our DFT code", "known_error": "In our tests on over 100 crystals, our DFT code's and VASP's mean charges of an element differed by 0.01 e in the median, and by about 0.3 e at most, in perchlorates, where our DFT code's match a calculation with all the electrons."}, "notes": ["Sites are numbered by element in the order of the structure's list, and are given only where an element's atoms differ by 0.05 e or more.", "A Bader charge is not an oxidation state: in a salt it's usually smaller, and in an alloy it also counts how the atoms share the space.", "Our own script averages the atoms' charges, and gives any maximum of the density on a bond between two like atoms of a non-metal or metalloid to those atoms.", "Electrons between the atoms, as in an electride, count as an atom's unless the density has a maximum there."], "values": {"mean_charges_e": {"Ca": 1.4, "Ni": -0.42, "Pd": -0.66, "Ge": -0.22}, "charges_of_unlike_sites_e": {"Ni1": -0.21, "Ni2": -0.52, "Ge1": -0.2, "Ge2": -0.19, "Ge3": -0.25}, "mean_basin_volumes_Å3": {"Ca": 13.1, "Ni": 15.4, "Pd": 19.8, "Ge": 18.6}}, "structure": {"cell": {"a": 4.12, "c": 9.823}, "sites": [["Ca", "2g", 0, 0.5, 0.2553], ["Ni", "1a", 0, 0, 0], ["Ni", "2g", 0, 0.5, 0.6232], ["Pd", "1b", 0.5, 0.5, 0], ["Ge", "1c", 0.5, 0.5, 0.5], ["Ge", "1d", 0, 0, 0.5], ["Ge", "2g", 0, 0.5, 0.8632]], "relaxed_in": "r²SCAN", "starting_structure": "a calculated one from the Alexandria database"}, "ground_state": {"method": "r²SCAN", "program": "our DFT code", "energy_above_hull_meV_per_atom": 29, "magnetic_order": "none"}, "run_times": {"this_property": ["Our DFT code, r²SCAN single point with Bader charges (10 atoms, 576 k-points): 61 s on 4 vCPUs (AMD EPYC)."]}}